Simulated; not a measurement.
{"formula": "VIBr", "space_group": "P2_1/m", "property": "magnetic ground state among collinear orders", "method": {"name": "r²SCAN+U+rVV10 (U = 1 eV on V)", "program": "dft", "known_error": "On oxides and halides with a U in our tests, it told rightly whether a magnet has a net moment or is an antiferromagnet in 158 of 184, missed measured ordered moments by 0.3 μB on average, and gave an order to 10 of 11 that really have none. Its competing phases and elements may have used any of our builds. Put on one zero, their energies agreed within 0.13 meV per atom in nine of ten, but about one magnetic run in fifty ended in another state."}, "notes": ["The moments are spins alone, and a site's is that within a sphere whose radius is about 0.4 of its atom's shortest bond.", "The values with spin–orbit coupling rest on a further run, with no atom moved and the spins started along c. All the others leave it out.", "In our tests on five chlorides and bromides, the gap in r²SCAN with a U was up to 1.5 eV too narrow."], "caution": "Some of these results are doubtful; see the notes after them.", "values": {"magnetic_order": "antiferromagnetic", "kind_of_order_is_decided_in_this_method": true, "net_moment_μB_per_formula_unit": 0.0, "site_moments_μB": {"V": [2.59, -2.59], "I": [0.03, -0.03]}, "with_spin_orbit": {"sizes_of_spin_moments_μB": {"V": 2.59}}, "without_it_on_the_same_k_points": {"sizes_of_spin_moments_μB": {"V": 2.59}}, "list_of_orders": [{"order": "the ground state's order (spins opposed in all of the V–V pairs at 3.85 Å, none at 4.07 Å and half at 6.56 Å)", "energy_meV_per_magnetic_atom": -5.7}, {"order": "spins opposed in all of the V–V pairs at 3.85 Å, none at 4.07 Å and all at 6.56 Å", "energy_meV_per_magnetic_atom": -5.7}, {"order": "spins opposed in all of the V–V pairs at 3.85 Å, none at 4.07 Å and none at 6.56 Å", "energy_meV_per_magnetic_atom": -5.5}, {"order": "spins opposed in half of the V–V pairs at 3.85 Å, half at 4.07 Å and all at 6.56 Å", "energy_meV_per_magnetic_atom": -2.9}, {"order": "parallel spins", "energy_meV_per_magnetic_atom": 0}]}, "structure": {"cell": {"a": 6.787, "b": 3.964, "c": 6.571, "beta": 91.12}, "sites": [["V", "2e", 0.2367, 0.25, 0.0048], ["I", "2e", 0.5917, 0.25, 0.2459], ["Br", "2e", 0.9133, 0.25, 0.7726]], "relaxed_in": "r²SCAN+U+rVV10 (U = 1 eV on V)", "starting_structure": "a calculated one from the Alexandria database"}, "ground_state": {"method": "r²SCAN+U+rVV10", "program": "dft", "energy_above_hull_meV_per_atom": 13}, "notes_on_the_results": {"notes": ["By their coarse meshes of k-points, the list's energies can be several meV off.", "Spins are opposed in all of the V–V pairs at 3.77 Å and in none at 3.96 Å.", "This is the lowest state found from 19 collinear starts. The list's distances and energies, per V, are from rougher runs with fewer k-points, on the structure relaxed from parallel spins. With the two compared states relaxed and with the full k-points, this state lies 9.6 meV per V below parallel spins. The list leaves out further states, from −2.7 up."]}}